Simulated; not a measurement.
{"formula": "Mn2HfSe4", "space_group": "P4_122", "property": "effective masses", "method": {"name": "r²SCAN without spin–orbit coupling or phonons, as the bare bands' conductivity masses, averaged over each edge's carriers at 300 K", "program": "The DFT code and BoltzTraP2 26.3.1", "known_error": "We have no test on magnets, whose masses depend strongly on the functional."}, "notes": ["A carrier's mass is the harmonic mean over directions.", "The distance to the next band is the least at one k-point, among the states within 0.1 eV of the edge.", "A density-of-states mass is that of one band with both spins which would hold as many carriers.", "The moments are held in their order, which a real crystal may have lost at 300 K. Another order, even of nearly the same energy, can halve or double a heavy mass.", "The remaining notes are on the crystal's structure and ground state.", "r²SCAN can choose the wrong magnetic order, or give one to a crystal that really has none."], "caution": "Some of these results are doubtful; see the notes after them.", "structure": {"cell": {"a": 7.827, "c": 10.983}, "sites": [["Mn", "4a", 0, 0.2482, 0], ["Mn", "4c", 0.249, 0.249, 0.375], ["Hf", "4b", 0.5, 0.2378, 0], ["Se", "8d", 0.014, 0.2507, 0.7546], ["Se", "8d", 0.255, 0.4861, 0.9931]], "relaxed_in": "r²SCAN", "starting_structure": "a calculated one from the Alexandria database"}, "values": {"electron_mass_mₑ": 0.38, "electron_masses_by_direction_mₑ": {"in the ab plane": 0.4, "along c": 0.36}, "electron_density_of_states_mass_mₑ": 0.22, "effective_density_of_conduction_states_at_300_K_per_cm3": 2.6e+18, "conduction_bottom_at": "Γ", "distance_to_the_next_conduction_band_of_its_spin_eV": 0.57, "distance_to_the_conduction_bottom_of_the_other_spin_eV": 0.49, "hole_mass_mₑ": 0.89, "hole_masses_by_direction_mₑ": {"in the ab plane": 0.66, "along c": 3.1}, "hole_density_of_states_mass_mₑ": 0.62, "effective_density_of_valence_states_at_300_K_per_cm3": 1.2e+19, "valence_top_at": "Γ", "distance_to_the_next_valence_band_of_its_spin_eV": 0.0, "distance_to_the_valence_top_of_the_other_spin_eV": 0.25}, "ground_state": {"method": "r²SCAN", "program": "dft", "energy_above_hull_meV_per_atom": 42, "magnetic_order": "ferrimagnetic"}, "notes_on_the_results": {"notes": ["The gap of these bands, 0.45 eV, is well under HSE06's, 1.11, so their edges may be other states than the real ones, or have other shapes.", "The real crystal may be a metal, without these band edges.", "The remaining notes are on the crystal's structure and ground state.", "Without a U, the gap in r²SCAN of a compound with moments on an open d shell can be several times too narrow."]}, "run_times": {"this_property": ["r²SCAN single point with band energies, 8 runs (28 atoms, 64 k-points, spin-polarised): from 49 s (bands at 18 k-points) to 9.5 min (bands at 160 k-points) on 16 vCPUs, summing to 39 min.", "BoltzTraP2, band interpolation and Boltzmann transport (28 atoms, 10 bands, 177 irreducible k-points): 4 s on 4 vCPUs (Intel Xeon).", "Together these used 10 vCPU-hours."]}}